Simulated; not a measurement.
{"formula": "Y3C2", "space_group": "P-3m1", "property": "Bader charges", "method": {"name": "r²SCAN+rVV10, with Bader's analysis of the density", "program": "our DFT code", "known_error": "In our tests on over 100 crystals, our DFT code's and VASP's mean charges of an element differed by 0.01 e in the median, and by about 0.3 e at most, in perchlorates, where our DFT code's match a calculation with all the electrons."}, "notes": ["Sites are numbered by element in the order of the structure's list, and are given only where an element's atoms differ by 0.05 e or more.", "A Bader charge is not an oxidation state: in a salt it's usually smaller, and in an alloy it also counts how the atoms share the space.", "Our own script averages the atoms' charges, and gives any maximum of the density on a bond between two like atoms of a non-metal or metalloid to those atoms.", "Electrons between the atoms, as in an electride, count as an atom's unless the density has a maximum there."], "values": {"mean_charges_e": {"Y": 1.53, "C": -2.29}, "charges_of_unlike_sites_e": {"Y1": 1.86, "Y2": 1.36}, "mean_basin_volumes_Å3": {"Y": 20.7, "C": 21.5}}, "structure": {"cell": {"a": 3.624, "c": 9.233}, "sites": [["Y", "1a", 0, 0, 0], ["Y", "2d", "1/3", "2/3", 0.2957], ["C", "2d", "1/3", "2/3", 0.8277]], "relaxed_in": "r²SCAN+rVV10", "starting_structure": "a calculated one from the Alexandria database"}, "ground_state": {"method": "r²SCAN+rVV10", "program": "our DFT code", "energy_above_hull_meV_per_atom": 13, "magnetic_order": "none"}, "run_times": {"this_property": ["Our DFT code, r²SCAN+rVV10 single point with Bader charges (5 atoms, 900 k-points): 12 s on 4 vCPUs (AMD EPYC)."]}}